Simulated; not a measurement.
{"formula": "MgSnP2", "space_group": "I-42d", "property": "doping limits", "method": {"name": "r²SCAN supercells of the charged native defects, at one k-point, corrected for their size, and set against HSE06's band edges", "program": "VASP 6.6.1, with our DFT code for the band edges and the permittivity, and pydefect 0.10.1 for the correction", "known_error": "Where two crystals' limits differed by 0.75 eV or more, the one with the lower value had reached the higher measured carrier density in 26 of 26 p-type pairs, mostly against three oxides, and 36 of 47 n-type ones, and in wide gaps the limits can be too hopeful by 0.7 eV or more."}, "notes": ["The limits are from vacancies of Mg, Sn and P; interstitial Mg, Sn and P; the antisites P on Mg, P on Sn, Mg on P, Sn on Mg, Mg on Sn and Sn on P. Net charges are in brackets, with any spin. With its electrons paired, each is taken at its usual charges, or, if it has none, at growing charges of both signs, up to one that is too great for it, and beyond 4 only as far as its ions' full charges lead. Unpaired electrons are tried where one of those states has a level for them. A listed state needn't be the defect's stable one anywhere in the gap, and at a high charge may include carriers that the host traps beside it. The supercell has 48 atoms, and its images lie 11.0 Å apart. There, at one mean-value k-point, away from Γ, VASP relaxed 67 defect structures with PBEsol, and then, with r²SCAN, each defect's best at each charge that it held. A relaxation stops, often at its first step in the second functional, once it is predicted to gain under 4 meV more in the first or 8 meV in the second, and that gain is counted. One that runs out of steps may have up to 50 meV left. The size correction (after Kumagai and Oba) uses a static permittivity of 10.4 to 11.1 by axis.", "A limit is the Fermi level at which the first of these native defects costs nothing, and says nothing of whether a dopant dissolves or is shallow.", "The remaining notes are on the crystal's structure and ground state.", "The gap in r²SCAN is typically 20 to 30% too narrow, by our tests."], "structure": {"cell": {"a": 5.901, "c": 11.496}, "sites": [["Mg", "4a", 0, 0, 0], ["Sn", "4b", 0, 0, 0.5], ["P", "8d", 0.2537, 0.25, 0.125]], "relaxed_in": "r²SCAN", "starting_structure": "a calculated one from the Materials Project"}, "values": {"host_band_gap_eV": 2.09, "p_type_limit_above_valence_band_eV": 0.63, "n_type_limit_below_conduction_band_eV": 0.15, "growth_for_these_limits": "the best for each doping"}, "ground_state": {"method": "r²SCAN", "program": "our DFT code", "energy_above_hull_meV_per_atom": 0, "magnetic_order": "none"}, "notes_on_the_results": {"notes": ["Aligned by the mean electrostatic potential, HSE06's valence-band top lies 0.27 eV below r²SCAN's, and its conduction-band bottom 0.06 eV above r²SCAN's, whose gap is 1.76 eV with the supercell's settings. These values leave out spin–orbit coupling, which hardly changes the ground state's gap. The chemical potentials are bounded by the crystal's competing phases, calculated in our DFT code with r²SCAN at 0 K. Any lower form of its own formula is ignored.", "p-type limit: 0.63 eV, counted from the valence-band top into the gap. With the Fermi level there, Sn on Mg (2+) costs nothing. This is in the growth that favours p-type doping most, with chemical potentials, counted from the elements at 0 K, of −1.25 eV for Mg, −0.04 eV for Sn and −0.19 eV for P, in equilibrium with solid Mg₃P₂ from the Materials Project and solid MgP₄ from the Materials Project.", "In that growth, with the Fermi level at the valence-band top, the formation energies, in the order in which the donors would pin it, are −1.27 eV for Sn on Mg (2+), −0.46 eV for interstitial Mg (2+), 0.33 eV for P on Mg (3+), 0.13 eV for Sn on Mg (+, spin 1/2), 0.19 eV for P on Sn (+), 0.72 eV for P on Mg (2+, spin 1/2), 1.21 eV for the P vacancy (3+), 1.71 eV for interstitial Sn (4+), 1.31 eV for interstitial P (3+), 1.44 eV for Mg on P (3+), 1.47 eV for interstitial Sn (3+, spin 1/2), 2.06 eV for Mg on P (4+, spin 1/2), 2.95 eV for Mg on P (5+), 1.23 eV for the P vacancy (2+, spin 1/2), 1.32 eV for interstitial Sn (2+), 1.40 eV for Mg on P (2+, spin 1/2), 1.53 eV for interstitial P (2+, spin 1/2), 1.07 eV for the P vacancy (+), 1.14 eV for interstitial Mg (+, spin 1/2), 1.38 eV for P on Mg (+), 1.65 eV for interstitial P (+), 1.87 eV for Mg on P (+) and 2.50 eV for interstitial Sn (+, spin 1/2). Where a defect costs more at a greater charge, by these energies it never takes that charge with the Fermi level in the gap. Sn on Mg (2+) has 4 P at 2.56 Å, where Mg had 4 P at 2.55 Å.", "n-type limit: 0.15 eV, counted from the conduction-band bottom into the gap. With the Fermi level there, Mg on Sn (2−) costs nothing. By HSE06's edges that is too near the edge to tell whether n-type doping is hindered. This is in the growth that favours n-type doping most, with chemical potentials, counted from the elements at 0 K, of −1.32 eV for Mg, 0.00 eV for Sn and −0.17 eV for P, in equilibrium with elemental Sn and solid MgP₄ from the Materials Project.", "In that growth, with the Fermi level at the conduction-band bottom, the formation energies, in the order in which the acceptors would pin it, are −0.31 eV for Mg on Sn (2−), 0.59 eV for the Mg vacancy (2−), 2.81 eV for the Sn vacancy (4−), 1.42 eV for the P vacancy (2−, spin 1/2), 2.16 eV for the P vacancy (3−), 2.74 eV for the Sn vacancy (3−, spin 1/2), 1.00 eV for Sn on P (−), 4.13 eV for interstitial P (4−, spin 1/2), 1.07 eV for the P vacancy (−), 4.76 eV for Mg on P (4−, spin 1/2), 3.66 eV for interstitial P (3−), 1.25 eV for Mg on Sn (−, spin 1/2), 3.93 eV for Mg on P (3−), 2.99 eV for interstitial P (2−, spin 1/2), 1.62 eV for interstitial P (−), 3.45 eV for Mg on P (2−, spin 1/2), 1.98 eV for the Mg vacancy (−, spin 1/2) and 3.27 eV for Mg on P (−). Where a defect costs more at a greater charge, by these energies it never takes that charge with the Fermi level in the gap. For a lower form of Mg on P (3−) there is only a rough estimate from PBEsol, by which it would pin the Fermi level later. Mg on Sn (2−) has 4 P at 2.51 Å, where Sn had 4 P at 2.52 Å.", "A hole or an electron in a wide orbital that is made of a band's own states is taken to move with that band's edge from r²SCAN to HSE06. The formation energies above include that change, which is 0.13 eV for the P vacancy (3−), 0.27 eV for the Mg vacancy (−, spin 1/2) and 0.27 eV for Mg on Sn (−, spin 1/2)."]}, "run_times": {"this_property": ["Our DFT code, r²SCAN single point (8 atoms, 75 k-points): 9 s on 4 vCPUs (Intel Xeon Platinum 8488C).", "Our DFT code, HSE06 single point with band energies (8 atoms, 75 k-points, bands at 3 k-points): 26 s on 16 vCPUs (AMD EPYC).", "Our DFT code, r²SCAN single point with band energies (8 atoms, 5×5×5 k-mesh, bands at 4 k-points): 4 s on 4 vCPUs (AMD EPYC 9R45).", "Our DFT code, r²SCAN DFPT Γ-point phonons, permittivity and Born charges with their ground state (8 atoms, 75 k-points, 7×7×7 k-mesh for the density and further k-points of its own for the field's response): 73 s on 4 vCPUs (Intel Xeon 6975P-C).", "pydefect, finite-size charge corrections, 109 runs: 2 to 4 s each on 4 vCPUs (Intel Xeon), summing to 4.0 min.", "Its runs, timed or not, include those on the perfect crystal, and any on an element, but not those behind its hull of competing phases."]}}